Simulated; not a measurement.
{"formula": "YSc2N3", "space_group": "P-3m1", "property": "point defect", "of": {"defect": "Co on Sc's site"}, "method": {"name": "r²SCAN supercell at one k-point, searched from several starting structures in PBEsol, corrected for its size, and set against HSE06's band edges", "program": "VASP 6.6.1, with our DFT code for the band edges and the permittivity, and pydefect 0.10.1 for the correction", "known_error": "Twenty-nine levels of Ti to Cu, nearly all in tetrahedral semiconductors, were 0.2 eV from measured ones on average, but both in gaps of over 3.5 eV were 0.8 too high; formation energies were 0.5 eV off for Schottky and Frenkel pairs, nearly all in halides, and a like calculation of neutral oxygen vacancies was 0.8 eV off."}, "notes": ["Where Co has a partly filled d or f shell, its levels are less sure, since r²SCAN misplaces such a shell."], "caution": "Some of these results are doubtful; see the notes after them.", "structure": {"cell": {"a": 3.278, "c": 8.029}, "sites": [["Y", "1a", 0, 0, 0], ["Sc", "2d", "1/3", "2/3", 0.3404], ["N", "1b", 0, 0, 0.5], ["N", "2d", "1/3", "2/3", 0.8198]], "relaxed_in": "r²SCAN", "starting_structure": "a calculated one from the Open Quantum Materials Database"}, "values": {"host_band_gap_eV": 0.91, "stable_charges": [1, 0, -1], "transition_levels": [{"charges": "+1/0", "above_valence_band_eV": 0.13, "below_conduction_band_eV": 0.78}, {"charges": "0/-1", "above_valence_band_eV": 0.66, "below_conduction_band_eV": 0.26}], "formation_energy_with_fermi_level_at_valence_band_top_eV": {"+1": 2.66, "0": 2.79, "-1": 3.44, "-2": 4.94}, "formation_energy_with_fermi_level_in_mid_gap_eV": 2.79, "growth_for_these_energies": {"favours_the_defect": "most", "chemical_potentials_from_elements_at_0_K_eV": {"Co": 0.0, "Sc": -3.33}, "in_equilibrium_with": ["the phases into which the crystal would decompose, in its place", "elemental Co", "N₂ gas at 1000 K and 1 bar", "solid ScN from the Materials Project"]}, "unpaired_electrons": {"+1": 1, "0": 0, "-1": 3}}, "ground_state": {"method": "r²SCAN", "program": "our DFT code", "energy_above_hull_meV_per_atom": 54, "magnetic_order": "none"}, "notes_on_the_results": {"notes": ["Charges from +2 to −2 were calculated, in a supercell of 54 atoms whose images lie 9.8 Å apart. There, at one mean-value k-point, away from Γ, VASP relaxed 24 defect structures with PBEsol, and then, with r²SCAN, the best at each charge that the defect held. A relaxation stops, often at its first step in the second functional, once it is predicted to gain under 4 meV more in the first or 8 meV in the second, and that gain is counted. One that runs out of steps may have up to 50 meV left. The size correction (after Kumagai and Oba) uses a static permittivity of 59.", "Aligned by the mean electrostatic potential, HSE06's valence-band top lies 0.42 eV below r²SCAN's, and its conduction-band bottom 0.13 eV above r²SCAN's, whose gap is 0.36 eV with the supercell's settings. Unless it is said below, a deep level stays put while those edges move, so its depth changes by that edge's shift.", "At a charge of 0, it has 6 N at 2.22 to 2.27 Å, where Sc had 6 N at 2.29 Å. At a charge of −1, with three unpaired electrons and 83% of the atoms' spin on one Co, it has 6 N at 2.28 to 2.38 Å, where Sc had 6 N at 2.29 Å. At a charge of +1, with one unpaired electron and 79% of the atoms' spin on one Co, it has 6 N at 2.20 to 2.23 Å, where Sc had 6 N at 2.29 Å.", "These energies put the crystal 54 meV per atom above its competing phases of other formulas, so it is taken as level with them, which narrows the chemical potentials' range or fixes them.", "N₂ is taken as no richer than at 1000 K and 1 bar, and all else is at 0 K. No growth is in equilibrium with so unstable a crystal. Its own atoms' chemical potentials are on average 0.05 eV higher than those that are used, and one element's may be many times that, which would shift the formation energies, but not the levels.", "The level (+1/0) lies inside r²SCAN's own valence band, and would leave the gap if it moved with that edge to HSE06's. An electron that might trap itself beside it wasn't sought. Only the nearest neighbours are listed, so longer bonds may be left out.", "The remaining notes are on the crystal's structure and ground state.", "In r²SCAN, a gap as narrow as this crystal's is often half the real one, or less."]}, "run_times": {"this_property": ["Our DFT code, r²SCAN single point (6 atoms, 144 k-points): 7 s on 4 vCPUs (Intel Xeon Platinum 8488C).", "Our DFT code, HSE06 single point with band energies (6 atoms, 243 k-points, bands at 1 k-point): 19 s on 16 vCPUs (AMD EPYC).", "Our DFT code, r²SCAN single point with band energies (6 atoms, 243 k-points, bands at 4 k-points): 4 s on 4 vCPUs (Intel Xeon 6975P-C).", "Our DFT code, r²SCAN DFPT Γ-point phonons, permittivity and Born charges with their ground state (6 atoms, 400 k-points, 1,176-point k-mesh for the density and further k-points of its own for the field's response): 26 s on 16 vCPUs (AMD EPYC).", "pydefect, finite-size charge corrections, 28 runs: 2 to 4 s each on 4 vCPUs, summing to 71 s.", "Its runs, timed or not, include those on the perfect crystal, and any on an element, but not those behind its hull of competing phases."]}}